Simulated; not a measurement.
{"formula": "KCaBr3", "space_group": "Cmcm", "property": "relaxed structure and formation energy", "method": {"name": "r²SCAN+rVV10", "program": "dft"}, "notes": ["A learned potential took the relaxation's first steps, and DFT finished it. No distortion of lower symmetry was looked for, except any that an order of spins or orbitals brings, so the crystal may be unstable against one.", "The hull is built from a list of measured and predicted phases of these elements, in the same method. Most of those were relaxed by a learned potential and then loosely by DFT, which in a few left the potential's cell as it was.", "A label such as Br1 counts that element's sites, in the structure's order.", "The formation energy is relative to bcc K, fcc Ca and solid Br₂.", "The relaxed crystal is itself among the listed phases, one from the Materials Project.", "The gap of a halide in r²SCAN+rVV10 is typically 25 to 35% too narrow, by our tests."], "values": {"formation_energy_eV_per_atom": -2.206, "energy_above_hull_meV_per_atom": 0, "cohesive_energy_eV_per_atom": 3.72, "band_gap_eV": 5.03, "gap_is_direct": false, "least_direct_gap_eV": 5.18, "density_g_per_cm3": 3.37, "volume_Å3_per_atom": 31.39, "magnetic_order": "none", "dimensions_of_bonding": 3, "is_polar": false, "nearest_neighbours_Å": {"Ca–Br": 2.85, "K–Br": 3.24}, "neighbours": {"K": "8 Br (2 at 3.24, 4 at 3.37 and 2 at 3.62 Å)", "Ca": "6 Br (2 at 2.85 and 4 at 2.90 Å) [CaBr₆ octahedron, angles 87 to 93°]", "Br1": "2 Ca at 2.85 Å (139° apart) and 2 K at 3.24 Å", "Br2": "2 Ca at 2.90 Å (93° apart) and 3 K (2 at 3.37 and 1 at 3.62 Å)"}, "lowest_mixture_of_other_formulas": [{"formula": "K2CaBr4", "space_group": "Pbam", "share_of_atoms": 0.7, "formation_energy_eV_per_atom": -2.138, "structure_is_from": "Alexandria"}, {"formula": "CaBr2", "space_group": "R-3m", "share_of_atoms": 0.3, "formation_energy_eV_per_atom": -2.298, "structure_is_from": "Alexandria"}], "energy_above_that_mixture_meV_per_atom": -20}, "structure": {"cell": {"a": 4.228, "b": 13.884, "c": 10.694}, "sites": [["K", "4c", 0, 0.252, 0.25], ["Ca", "4a", 0, 0, 0], ["Br", "4c", 0, 0.9287, 0.25], ["Br", "8f", 0, 0.3633, 0.5564]], "relaxed_in": "r²SCAN+rVV10", "before_relaxation": {"source": "a calculated one from the Materials Project", "space_group": "Cmcm", "cell": {"a": 4.267, "b": 14.132, "c": 10.754}, "sites": [["K", "4c", 0, 0.2538, 0.25], ["Ca", "4a", 0, 0, 0], ["Br", "4c", 0, 0.9278, 0.25], ["Br", "8f", 0, 0.3653, 0.5568]]}}, "notes_on_the_results": {"notes": ["Through its 6 Br, Ca shares edges with 2 Ca, and corners with 2 Ca (Ca–Br–Ca 139°). That count leaves out K.", "The CaBr₂ in the mixture lies 7 meV per atom below a measured form, which is in space group Pnnm (COD 4031227).", "Only estimates put some other structures of this formula higher, so one may still be lower. They rest partly on a stored DFT result in the DFT code's r²SCAN, shifted by a fit to the scale of the DFT code's r²SCAN+rVV10, and partly on a structure that a learned potential relaxed, and DFT didn't. The nearest are in space groups Pnma and P4mm, and are estimated to lie about 10 and 75 meV per atom higher.", "No moments survive from a start with parallel spins.", "The band gap is indirect, from Γ to the zone-boundary point k = (0, 1, 0). The least direct gap lies at the zone-boundary point k = (0, 1, 0). Here k is in the reciprocal axes of the conventional cell."], "on_the_method": {"known_error": "On compounds with a large volume per atom in our tests, it missed measured formation enthalpies by 0.06 eV per atom and volumes by 1.7% on average. Its competing phases and elements may have used any of our builds. Put on one zero, their energies agreed within 0.13 meV per atom in nine of ten, but about one magnetic run in fifty ended in another state."}}, "run_times": {"relaxation_and_ground_state": ["The learned potential PET-MAD, first guess at the structure, which DFT may not use (10 atoms): 15 s on 4 vCPUs (AMD EPYC).", "r²SCAN+rVV10 single point, 2 runs (10 atoms): 19 s (48 k-points, spin-polarised) and 19 s (144 k-points) on 4 vCPUs (Intel Xeon).", "r²SCAN+rVV10 relaxation (10 atoms, 48 k-points, 5 steps): 6 s on 16 vCPUs (AMD EPYC).", "r²SCAN+rVV10 single point with band energies (10 atoms, 48 k-points, bands at 52 k-points): 8 s on 16 vCPUs (Intel Xeon).", "r²SCAN+rVV10 single point with band energies (10 atoms, 48 k-points, bands at 8 k-points): 14 s on 4 vCPUs (Intel Xeon).", "Together these used 8.2 vCPU-minutes."]}}